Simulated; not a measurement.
{"formula": "YFe2Co2B", "space_group": "Cmm2", "property": "magnetic moments under pressure", "method": {"name": "r²SCAN, from cells of slightly less and more volume with the shape and atoms relaxed, at 0 K", "program": "dft", "known_error": "In our tests of r²SCAN on three strongly magnetic metals, the net moment's fall with pressure was within 12% of the measured one in two of them, but three times too small in YFe₂, and in 29 crystals whose d ln m/d ln V was 1 or more, another meta-GGA found no magnetic order in half, and typically differed by a factor of two in the rest."}, "notes": ["The remaining notes are on the crystal's structure and ground state.", "r²SCAN puts the magnetic metals Cr, Fe and Co too low in energy beside many of their compounds, so one that has been made can seem unstable, most of all where that element is among its competing phases.", "r²SCAN can give a metal moments that are too large, or that the real one lacks, and can choose the wrong order."], "values": {"log_moment_slope_with_log_volume": 0.81, "hydrostatic_bulk_modulus_GPa": 153}, "structure": {"cell": {"a": 5.114, "b": 8.755, "c": 6.883}, "sites": [["Y", "2a", 0, 0, 0], ["Y", "2a", 0, 0, 0.4961], ["Fe", "4c", 0.25, 0.25, 0.7154], ["Fe", "4e", 0, 0.3343, 0.0079], ["Co", "2b", 0, 0.5, 0.2893], ["Co", "2b", 0, 0.5, 0.716], ["Co", "4c", 0.25, 0.25, 0.2901], ["B", "4e", 0, 0.3334, 0.4988]], "relaxed_in": "r²SCAN", "starting_structure": "a calculated one, made by putting other elements into a structure from the Materials Project or the Crystallography Open Database and relaxing it with the learned potential PET-OMat"}, "ground_state": {"method": "r²SCAN", "program": "dft", "energy_above_hull_meV_per_atom": 90, "magnetic_order": "antiferromagnetic"}, "notes_on_the_results": {"notes": ["With 2% less and more volume (steps of 0.02 in ln V), and the shape and atoms relaxed, in the same magnetic order, the pressure changes by +3.19 and −2.92 GPa, which is a bulk modulus of 153 GPa. Each 1% of volume changes a by 0.44%, b by 0.31% and c by 0.26%.", "The integral of the spin density's size, which is 1.59 μB per atom, changes by −1.65% when squeezed and by +1.59% when stretched, so d ln m/d ln V is 0.81."]}, "run_times": {"this_property": ["r²SCAN relaxation in a fixed cell, 8 runs (24 atoms, 300 k-points, spin-polarised): from 47 s (2 steps) to 2.1 min (4 steps) on 16 vCPUs (AMD EPYC), summing to 10 min."]}}